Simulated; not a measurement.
{"formula": "Ca2ThSi8O20", "space_group": "I422", "property": "point defect", "of": {"defect": "Li on Ca's site"}, "method": {"name": "HSE06 supercell at one k-point, with the atoms held where r²SCAN left them after a search in PBEsol, and corrected for its size", "program": "VASP 6.6.1, with our DFT code for the band gap and the permittivities, and pydefect 0.10.1 for the correction", "known_error": "Only two deep acceptors' levels were checked, which were 0.06 and 0.13 eV deeper than measured; it binds localised holes less deeply than our study in r²SCAN, by up to 2 eV in the widest gaps."}, "notes": ["Charges from +1 to −1 were calculated, in a supercell of 124 atoms whose images lie 10.6 Å apart. There, at one mean-value k-point, away from Γ, VASP relaxed nine defect structures with PBEsol, and then, with r²SCAN, the best at each charge that the defect held. A relaxation stops, often at its first step in the second functional, once it is predicted to gain under 4 meV more in the first or 8 meV in the second, and that gain is counted. One that runs out of steps may have up to 50 meV left. The size correction (after Kumagai and Oba) uses a static permittivity of 6.1 to 7.1 by axis.", "Only the nearest neighbours are listed, so longer bonds may be left out.", "The remaining notes are on the crystal's structure and ground state.", "The gap in r²SCAN is typically 20 to 30% too narrow, by our tests."], "caution": "Some of these results are doubtful; see the notes after them.", "structure": {"cell": {"a": 7.478, "c": 15.041}, "sites": [["Ca", "4c", 0, 0.5, 0], ["Th", "2a", 0, 0, 0], ["Si", "16k", 0.1674, 0.2479, 0.6474], ["O", "8j", 0.2037, 0.7037, 0.25], ["O", "16k", 0.0485, 0.2463, 0.3733], ["O", "16k", 0.106, 0.2569, 0.9193]], "relaxed_in": "r²SCAN", "starting_structure": "a measured one from the Crystallography Open Database"}, "values": {"host_band_gap_eV": 6.79, "stable_charges": [0, -1], "further_charges_may_be_stable": true, "transition_levels": [{"charges": "0/-1", "above_valence_band_eV": 1.11, "below_conduction_band_eV": 5.68}]}, "ground_state": {"method": "r²SCAN", "program": "our DFT code", "energy_above_hull_meV_per_atom": 0, "magnetic_order": "none"}, "notes_on_the_results": {"notes": ["VASP then ran HSE06 on two of the defect's structures and on the perfect cell, with the atoms held. Those are the states that were stable in r²SCAN or might become so, and the hybrid hasn't tested any other charge. The valence-band top is the perfect cell's highest level, moved by r²SCAN's step from its k-point to the true top, and the gap of 6.8 eV is HSE06's by our DFT code. These values leave out spin–orbit coupling, which hardly changes the ground state's gap.", "As the Fermi level rises through the gap, the defect's charge goes from 0 to −1. (0/−1) lies 1.11 eV above the valence-band top and 5.68 eV below the conduction-band bottom. No positive state was found to be stable in the gap (but no starting structure put a second hole into the first one's distortion).", "Counting from the valence-band top, the study from r²SCAN's energies, in the same gap, has (0/−1) at 2.08 eV. That study's energy at a charge of 0 isn't plain r²SCAN's, whose self-interaction tends to spread a carrier. The trapped hole's energy is taken from its orbital, as calculated in the same structure without that carrier.", "At a charge of −1, it has 4 O at 2.17 to 2.27 Å, where Ca had 8 O at 2.33 to 2.71 Å (of which 4 O are now 2.94 to 2.98 Å away). At a charge of 0, with one unpaired electron and 81% of the atoms' spin on one O, it has 4 O at 1.96 to 2.39 Å, where Ca had 8 O at 2.33 to 2.71 Å (of which 4 O are now 2.78 to 3.55 Å away), and lies 0.6 Å off the site.", "With self-interaction taken out, the study in r²SCAN traps a hole 2.08 eV from the valence-band top, at a charge of 0. Methods can differ by half an eV or more on such a carrier, even on one structure.", "HSE06 often makes so wide a gap too narrow, by a few tenths of an eV or, in the widest, by over 2 eV, so levels may lie further from one edge or both than is given, and one just inside the true gap may be missed."]}, "run_times": {"this_property": ["Our DFT code, r²SCAN single point (31 atoms, 3×3×3 k-mesh): 19 s on 4 vCPUs (AMD EPYC).", "Our DFT code, HSE06 single point (31 atoms, 16 k-points): 49 s on 16 vCPUs (AMD EPYC).", "Our DFT code, r²SCAN single point with band energies (31 atoms, 75 k-points, bands at 4 k-points): 32 s on 4 vCPUs (AMD EPYC).", "Our DFT code, r²SCAN DFPT Γ-point phonons, permittivity and Born charges with their ground state (31 atoms, 3×3×3 k-mesh, further k-points of its own for the field's response): 73 s on 16 vCPUs (AMD EPYC).", "pydefect, finite-size charge corrections, 16 runs: 2 to 4 s each on 4 vCPUs, summing to 49 s.", "Its runs, timed or not, include those on the perfect crystal, and the semilocal search for the defect's structures."]}}